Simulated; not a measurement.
{"material": "amorphous Si₅₆Zr₂₄Al₂₀ oxynitride with 10% N", "nominal_atomic_percent": {"Al": 7.12, "N": 6.44, "O": 57.97, "Si": 19.93, "Zr": 8.54}, "how_its_cells_were_made": "The learned potential PET-MAD-S 1.6 cooled 6 melts of about 101 atoms (starting temperature 3600 to 4200 K) at 80 to 91 K/ps, with its pressure corrected to DFT's, to 45% of their starting temperature, and then to 300 K in a few ps. VASP, in r²SCAN+rVV10 without spin, then relaxed each glass's atoms and volume at 0 K. Springs kept the hot anions from pairing. So fast a quench leaves more disorder than a real glass has, and the composition may really crystallise or unmix.", "cell": "Number 1 of 6. One cell's values scatter about the glass's.", "atoms_in_the_cell": {"Al": 7, "N": 7, "O": 58, "Si": 20, "Zr": 9}, "structure": {"method": "A learned potential's quench, last relaxed in r²SCAN+rVV10 by our DFT code.", "cubic_cell_side_angstrom": 10.906, "positions_angstrom": {"Al": [[4.83, 4.2, 10.38], [0.91, 4.73, 7.38], [7.76, 4.2, 1.04], [3.11, 7.16, 1.1], [10.83, 7.34, 6.78], [4.98, 7.27, 5.7], [6.05, 1.9, 2.74]], "N": [[4.3, 8.16, 9.01], [4.27, 1.57, 6.78], [7.14, 8.8, 2.81], [3.08, 10.02, 7.15], [6.24, 0.44, 1.63], [0.28, 3.23, 6.26], [0.88, 8.66, 5.83]], "O": [[0.32, 5.96, 1.52], [1.01, 6.74, 8.07], [2.35, 5.21, 6.29], [2.68, 5.97, 2.42], [10.22, 6.94, 10.42], [5.42, 3.28, 9.04], [8.8, 10.16, 8.62], [3.42, 7.65, 6.44], [4.34, 6.15, 4.41], [7.16, 1.38, 9.9], [4.05, 1.76, 0.25], [0.74, 7.32, 3.62], [8.61, 5.62, 1.38], [4.61, 3.04, 2.43], [1.56, 1.13, 8.0], [0.72, 4.66, 3.84], [7.48, 2.74, 2.01], [1.76, 1.0, 5.62], [4.82, 6.74, 1.11], [2.39, 6.73, 10.47], [4.87, 5.65, 9.38], [6.91, 6.7, 8.2], [5.74, 9.19, 0.44], [0.48, 3.74, 0.26], [3.28, 9.24, 4.48], [8.34, 10.17, 0.64], [5.79, 1.67, 4.41], [10.52, 4.42, 8.75], [10.19, 0.58, 6.67], [10.17, 1.57, 1.29], [4.76, 5.67, 6.74], [6.15, 3.23, 6.49], [9.66, 9.09, 4.11], [7.76, 7.88, 10.29], [9.57, 8.05, 1.77], [9.1, 4.24, 4.49], [9.12, 7.72, 7.02], [3.02, 8.8, 1.71], [9.66, 1.83, 8.82], [6.11, 4.6, 0.66], [8.07, 3.9, 8.22], [8.65, 6.77, 3.92], [1.12, 9.88, 3.28], [6.68, 5.04, 3.46], [3.48, 4.23, 0.6], [1.31, 1.36, 10.57], [7.5, 5.72, 5.98], [6.47, 8.06, 6.02], [2.17, 4.65, 8.78], [8.72, 3.42, 10.67], [1.92, 2.42, 1.9], [10.69, 5.67, 6.12], [4.06, 3.63, 4.94], [7.63, 1.04, 7.15], [0.28, 9.99, 9.64], [2.85, 10.39, 9.79], [5.13, 10.73, 8.97], [3.48, 0.17, 2.46]], "Si": [[8.62, 8.24, 3.17], [3.74, 5.06, 5.55], [0.52, 1.6, 6.52], [2.54, 8.93, 5.95], [7.62, 7.21, 6.81], [1.13, 5.93, 2.94], [0.33, 8.79, 4.21], [6.92, 9.76, 1.52], [0.64, 2.25, 0.85], [2.86, 0.75, 6.81], [9.78, 6.63, 1.06], [1.38, 0.2, 9.5], [7.95, 5.41, 4.41], [9.28, 3.41, 9.12], [3.91, 9.73, 8.63], [5.05, 2.45, 5.58], [3.4, 2.76, 1.34], [9.02, 0.64, 7.82], [10.61, 4.36, 5.12], [2.72, 9.76, 3.01]], "Zr": [[6.34, 4.71, 7.83], [8.2, 1.36, 0.62], [9.34, 9.02, 10.12], [6.05, 1.48, 8.24], [0.86, 5.4, 10.2], [3.14, 6.5, 8.33], [4.38, 10.75, 0.69], [5.86, 7.41, 10.14], [4.93, 5.2, 2.43]]}}, "density": {"method": "The volume that VASP's r²SCAN+rVV10 gave after the learned potential's quench.", "known_error": "It was 4% from the measured density (root mean square) in 45 oxide glasses and dense films.", "g_per_cm3": 3.33}, "thermal_conductivity": {"method": "Calculated by the harmonic theory of Allen and Feldman, in r²SCAN+rVV10 without spin, by our plane-wave PAW DFT code. That relaxed the cell's atoms again at its volume, to 0.003 eV/Å, and found its force constants by perturbation theory, at 500 eV and Γ. They were interpolated to 4×4×4 wavevectors, with the long-ranged forces of the Born charges. A mode's diffusivity sums its couplings to the others by the heat flux, and we gave that sum's delta function a Gaussian's standard deviation of 1.4 meV, which is four spacings of the lower half of the modes. The modes have Bose–Einstein statistics, and the structure is frozen at every temperature. Anharmonicity, the long free paths of sound waves, any electrons' heat and a film's interfaces are left out.", "known_error": "It usually reads low, and it failed its check on films. For about 55 bulk oxide glasses at room temperature, it gave a median 0.8 of the measured value, and 0.65 to 1.1 for eight in ten. About a quarter of those were measured as diffusivities, which we multiplied by our own heat capacities. For 19 oxide and nitride films the median was 0.8 too, but that range was 0.5 to 1.6, and it predicted the changes between one laboratory's films no better than assuming none. In–Zn and In–Ga–Zn oxides read 0.45 to 0.75, and no oxide of Hf or Zr could be checked. Other temperatures are nearly unchecked, and the cold values can be much lower still, as Si₃N₄'s was at 100 K.", "at_300_k_w_per_m_k": 0.863, "along_x_y_and_z_at_300_k_w_per_m_k": [1.01, 0.796, 0.781], "by_temperature_w_per_m_k": {"100 K": 0.409, "150 K": 0.581, "200 K": 0.705, "250 K": 0.795, "300 K": 0.863, "400 K": 0.954, "500 K": 1.01, "600 K": 1.05}}, "dielectric_response": {"method": "Perturbation theory in r²SCAN+rVV10 by our DFT code, on a shifted 2×2×2 mesh, with the ions' part from the harmonic modes at Γ. One soft mode can dominate that part in a cell.", "known_error": "These weren't themselves checked against measurements. In 356 oxide cells both constants were a median 2% above those of a method in VASP, whose static constant erred by about 25% against measured oxides. That one was 1.6 to 1.8 times too high for five of nine films with much La or Zr, and only 0.4 to 0.6 of the four highest measured constants, those of Nb₂O₅, SrTa₂O₆, LaLuO₃ and a bismuth borate.", "electronic_dielectric_constant": 3.08, "static_dielectric_constant": 8.44, "mean_born_charges_e": {"Al": 2.76, "N": -2.25, "O": -1.93, "Si": 3.33, "Zr": 4.66}}, "run_times": ["r²SCAN+rVV10 relaxation, perturbation theory with a field and Allen–Feldman sums in our DFT code (101 atoms): 434 s on 16 vCPUs (AMD EPYC)."]}